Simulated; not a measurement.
{"material": "amorphous SiO₂/largely crystalline HfO₂ with an oxide layer of Y, at 10.9×10¹⁴ cations/cm²", "family": "thinner and thicker dipole layers between amorphous silica and largely crystalline hafnia", "design": {"dopant": "Y", "codopant": null, "share": 50, "cations": 12}, "added_cations_1e14_per_cm2": {"Y": 10.88}, "method": "Learned potentials made this structure. NEP89 quenched the two films, and PET-MAD relaxed them, and then, with every mass set to 25 u, melted the middle of the stack at 5000 K, held it at 3200 K for 4.5 ps, cooled it to 1400 K in 9 ps and then to 100 K, and relaxed it. r²SCAN at 500 eV (PAW, Γ point, dipole correction) then relaxed it for up to 12 steps, towards 0.12 eV/Å. Atoms tagged 0 stayed where the potentials put them, and those tagged 2 moved as one body. The undoped stacks' and crystalline oxides' values were calculated beforehand in the DFT code, with the same PAW files. A threshold shift is the vacuum step of a blank, which is the same stack with a layer of HfO₂, less this stack's. The blank's layer has as many cations as this one. What HSE06 adds to the blank is taken from a blank with eight. No cell was tested for whether bonds still join the silica to the hafnia.", "check_against_measurements": "At this dose the method failed its check. With La, Al and Y, mean shifts from the blank were 0.37 V off, where predicting no shift gives 0.29, though the three came out in the measured order. From the stack with no layer, which wasn't the check's zero, they were 0.20 V off. The measured values were interpolated or scaled from other doses, and the other elements and quantities are unchecked at this one. Measured with Y alone, in other stacks: −0.14 V for 0.1 nm of its oxide, and −0.22 V for 0.7 nm (Zheng et al., IEEE Transactions on Electron Devices, 2022).", "limits": "There is no silicon channel, gate metal or fixed charge, and the layer was put at the interface by hand. The potentials have no explicit long-range electrostatics. PET-MAD's energies favour large dipoles more than r²SCAN's do, so it probably exaggerates differences between layers. The slab's free faces can set its gap. The melt's height is fixed by an assumed volume for each oxide, which the added thickness mostly repeats.", "note": "This is one small glass. Its step scatters from glass to glass by 0.6 to 1.2 V, depending on the layer, so only the mean of many is a prediction. A state's shares are as the DFT code divides it among the atoms, and another division would give other shares.", "zero_of_the_shifts": "The blank only adds HfO₂ to HfO₂, which should shift nothing, yet its vacuum step lies 0.41 ± 0.05 V from that of the stack with no layer, for an unknown cause. So the zero of these shifts is unsure by about that much, and those from the blank were mostly more negative than the measured ones.", "threshold_shift_of_all_cells_V": {"mean": -0.667, "standard_error": 0.079, "cells": 128, "mean_from_the_stack_with_no_layer": -0.257}, "r2SCAN": {"vacuum_step_hafnia_less_silica_eV": -0.7, "slab_gap_eV": 4.046, "highest_filled_state_shares": {"O": 0.96, "Si": 0.0, "Hf": 0.04, "Y": 0.0}, "lowest_empty_state_shares": {"O": 0.52, "Si": 0.03, "Hf": 0.21, "Y": 0.24}, "threshold_shift_V": -1.387, "largest_force_left_eV_per_angstrom": 0.096, "dopants": {"Y": {"effective_coordination_number": 5.63, "oxygen_bond_angstrom": 2.298, "share_of_its_oxygens_on_Si": 0.47, "share_of_its_oxygens_on_Hf": 0.58}}, "Si_O_Si_bridges": 39, "oxygens_on_one_Si": 18, "O_O_bonds": 0}, "structure_from_the_learned_potentials": {"cell_angstrom": [10.5, 10.5, 30.0], "elements": "O O Si O Si O O O O O Si Si O O O O O O O Si O O Si O O O O O Si O O O O Si O Si O Si O O Si O O O Si O O O Si O Si Si Si Si Si O O O O O O O O O Si Si Si Si O Si O Si O O O Hf O O O O O O O Hf Hf O O O O O Hf Hf O O O O O O Hf Hf O O Hf O Hf O O Hf Hf O Hf Hf O O Hf O Hf O O Hf O O O O O O Hf O Hf O O Hf O O O Hf O Hf Hf O O Hf Hf O Y O Y O O Y O O O Y O O Y Y O Y O Y O O Y O O O O Y Y O Y O", "tags": "111011001000011111000100110010101011101010011011010000000011000001111111212212121112222111212211112111111221122112221222212122221122111211222112111111111111111111111111111111", "positions_angstrom": [[3.887, 1.534, 11.867], [10.143, 4.179, 9.125], [2.352, 0.517, 9.294], [2.556, 7.418, 8.564], [2.266, 1.862, 11.878], [7.693, 7.054, 11.449], [2.048, 0.667, 7.737], [3.734, 3.728, 5.804], [1.843, 9.544, 9.648], [0.396, 8.59, 7.52], [4.088, 7.032, 8.214], [5.14, 9.681, 6.685], [4.251, 5.845, 7.127], [1.482, 1.434, 13.201], [3.919, 1.007, 9.387], [9.116, 0.068, 14.745], [0.262, 7.489, 9.947], [7.617, 8.363, 15.244], [7.866, 5.01, 7.415], [4.957, 4.532, 6.488], [5.914, 10.472, 7.887], [8.165, 0.074, 9.24], [1.022, 4.642, 8.378], [4.654, 8.32, 7.424], [7.576, 9.371, 12.75], [6.467, 9.031, 10.195], [7.579, 8.41, 7.715], [7.849, 2.363, 8.154], [7.774, 9.741, 14.369], [9.134, 9.117, 5.643], [8.858, 2.328, 10.572], [1.551, 3.405, 7.466], [7.47, 4.348, 9.806], [1.189, 8.236, 8.868], [5.496, 7.684, 12.388], [2.97, 4.484, 10.845], [0.914, 1.928, 15.981], [7.139, 3.821, 8.234], [8.049, 5.555, 16.299], [9.204, 5.132, 5.272], [4.794, 4.04, 14.717], [6.347, 9.361, 5.61], [3.873, 10.435, 6.012], [2.128, 4.864, 9.532], [5.997, 1.495, 15.56], [7.524, 7.031, 5.528], [4.567, 0.892, 16.184], [1.636, 1.451, 10.437], [2.306, 0.413, 6.154], [4.35, 3.589, 10.419], [7.704, 5.474, 5.866], [7.001, 9.549, 8.71], [0.225, 5.644, 5.659], [2.143, 3.384, 5.924], [7.676, 8.526, 6.09], [5.615, 3.677, 7.705], [6.231, 4.824, 5.46], [2.024, 1.841, 5.42], [5.033, 6.602, 9.429], [2.131, 3.528, 11.902], [0.423, 7.21, 5.203], [0.58, 5.734, 7.253], [1.295, 9.807, 5.488], [1.266, 4.502, 5.095], [0.193, 8.676, 5.928], [9.27, 4.478, 15.982], [9.101, 3.942, 10.339], [7.783, 1.585, 9.608], [9.182, 6.343, 14.038], [6.787, 8.402, 11.674], [6.279, 1.74, 10.32], [4.678, 1.932, 10.474], [9.203, 6.974, 23.07], [8.807, 8.822, 19.99], [7.454, 9.727, 24.844], [5.706, 8.438, 24.464], [0.46, 1.282, 21.254], [2.208, 4.454, 22.881], [8.141, 10.093, 17.552], [3.957, 2.044, 24.903], [6.114, 8.902, 19.47], [5.769, 3.665, 19.647], [2.247, 6.905, 16.33], [9.21, 3.195, 24.469], [0.455, 0.61, 23.37], [5.711, 4.446, 22.884], [0.459, 2.044, 24.898], [3.928, 5.955, 21.166], [10.384, 7.106, 18.51], [5.722, 0.808, 19.291], [9.204, 8.439, 24.463], [0.401, 6.922, 14.834], [3.951, 9.728, 24.838], [7.455, 7.286, 24.891], [3.979, 0.613, 21.221], [2.422, 6.365, 19.038], [2.011, 8.997, 19.598], [7.619, 6.686, 18.832], [7.455, 5.855, 23.364], [7.72, 10.432, 19.469], [3.902, 8.488, 17.738], [0.507, 6.508, 21.2], [2.323, 7.406, 20.812], [7.462, 1.292, 21.246], [4.039, 9.371, 15.828], [3.952, 7.288, 24.89], [3.955, 4.484, 24.836], [3.757, 4.531, 19.705], [2.267, 1.819, 20.669], [0.451, 9.73, 24.835], [3.954, 5.857, 23.364], [5.794, 7.15, 20.339], [7.378, 6.34, 21.295], [7.459, 2.042, 24.905], [3.956, 0.61, 23.376], [0.457, 4.485, 24.832], [4.021, 6.201, 17.044], [5.709, 9.697, 22.886], [2.206, 6.977, 23.066], [5.71, 3.192, 24.471], [2.208, 1.724, 23.082], [8.912, 1.57, 19.074], [5.705, 6.971, 23.074], [0.072, 8.45, 16.26], [2.203, 9.7, 22.88], [9.208, 4.449, 22.881], [2.208, 3.196, 24.466], [5.708, 1.721, 23.089], [4.196, 9.842, 19.495], [2.202, 9.936, 16.511], [9.206, 1.725, 23.085], [7.457, 0.607, 23.377], [1.71, 3.546, 19.737], [3.25, 4.294, 17.688], [4.157, 8.365, 20.868], [2.204, 8.44, 24.46], [4.809, 7.404, 15.427], [5.572, 2.045, 20.839], [0.454, 5.859, 23.359], [7.46, 4.483, 24.839], [9.199, 9.7, 22.884], [9.133, 6.878, 20.382], [1.596, 8.258, 17.716], [0.456, 7.289, 24.886], [0.577, 4.969, 18.468], [2.907, 1.051, 18.906], [7.355, 4.579, 18.357], [3.075, 9.108, 14.155], [3.543, 5.78, 11.554], [9.88, 6.921, 11.822], [0.263, 5.164, 16.088], [5.107, 6.014, 18.769], [9.506, 4.776, 11.608], [3.548, 7.036, 13.416], [6.43, 0.115, 14.771], [9.327, 3.418, 14.801], [0.914, 10.175, 14.561], [8.6, 8.029, 17.351], [7.024, 2.102, 16.61], [9.121, 1.497, 16.767], [5.327, 4.907, 16.034], [9.326, 2.665, 20.914], [3.243, 3.592, 14.946], [5.246, 5.104, 13.522], [6.936, 6.396, 14.581], [1.654, 5.815, 13.729], [0.448, 8.339, 13.401], [5.639, 2.67, 14.493], [9.266, 3.688, 17.427], [1.081, 3.577, 14.23], [5.791, 5.65, 11.071], [9.235, 4.725, 19.822], [2.809, 2.103, 16.948], [3.812, 3.092, 21.121]]}, "structure_after_r2SCAN": {"cell_angstrom": [10.5, 10.5, 30.0], "elements": "O O Si O Si O O O O O Si Si O O O O O O O Si O O Si O O O O O Si O O O O Si O Si O Si O O Si O O O Si O O O Si O Si Si Si Si Si O O O O O O O O O Si Si Si Si O Si O Si O O O Hf O O O O O O O Hf Hf O O O O O Hf Hf O O O O O O Hf Hf O O Hf O Hf O O Hf Hf O Hf Hf O O Hf O Hf O O Hf O O O O O O Hf O Hf O O Hf O O O Hf O Hf Hf O O Hf Hf O Y O Y O O Y O O O Y O O Y Y O Y O Y O O Y O O O O Y Y O Y O", "tags": "111011001000011111000100110010101011101010011011010000000011000001111111212212121112222111212211112111111221122112221222212122221122111211222112111111111111111111111111111111", "positions_angstrom": [[3.881, 1.567, 11.828], [10.158, 4.161, 9.126], [2.372, 0.498, 9.279], [2.556, 7.418, 8.564], [2.273, 1.918, 11.789], [7.671, 7.052, 11.386], [2.048, 0.667, 7.737], [3.734, 3.728, 5.804], [1.833, 9.539, 9.659], [0.396, 8.59, 7.52], [4.088, 7.032, 8.214], [5.14, 9.681, 6.685], [4.251, 5.845, 7.127], [1.427, 1.528, 13.07], [3.946, 0.948, 9.382], [9.081, 0.178, 14.514], [0.266, 7.449, 9.901], [7.547, 8.483, 15.062], [7.866, 5.01, 7.415], [4.957, 4.532, 6.488], [5.914, 10.472, 7.887], [8.172, 0.059, 9.245], [1.022, 4.642, 8.378], [4.654, 8.32, 7.424], [7.586, 9.434, 12.579], [6.406, 9.025, 10.137], [7.579, 8.41, 7.715], [7.849, 2.363, 8.154], [7.743, 9.843, 14.181], [9.134, 9.117, 5.643], [8.879, 2.304, 10.56], [1.551, 3.405, 7.466], [7.497, 4.332, 9.802], [1.189, 8.236, 8.868], [5.499, 7.73, 12.336], [3.013, 4.512, 10.753], [0.849, 2.048, 15.739], [7.139, 3.821, 8.234], [7.969, 5.644, 16.058], [9.204, 5.132, 5.272], [4.761, 4.124, 14.457], [6.347, 9.361, 5.61], [3.873, 10.435, 6.012], [2.16, 4.908, 9.464], [5.957, 1.593, 15.323], [7.524, 7.031, 5.528], [4.535, 0.999, 15.953], [1.653, 1.492, 10.352], [2.306, 0.413, 6.154], [4.356, 3.577, 10.332], [7.704, 5.474, 5.866], [7.001, 9.549, 8.71], [0.225, 5.644, 5.659], [2.143, 3.384, 5.924], [7.676, 8.526, 6.09], [5.615, 3.677, 7.705], [6.231, 4.824, 5.46], [2.024, 1.841, 5.42], [5.074, 6.607, 9.387], [2.141, 3.576, 11.783], [0.423, 7.21, 5.203], [0.58, 5.734, 7.253], [1.295, 9.807, 5.488], [1.266, 4.502, 5.095], [0.193, 8.676, 5.928], [9.205, 4.611, 15.702], [9.119, 3.914, 10.341], [7.793, 1.574, 9.604], [9.129, 6.457, 13.927], [6.777, 8.411, 11.594], [6.289, 1.733, 10.309], [4.689, 1.925, 10.436], [9.22, 7.06, 22.718], [8.776, 8.919, 19.628], [7.47, 9.813, 24.492], [5.723, 8.524, 24.112], [0.468, 1.36, 20.912], [2.225, 4.54, 22.528], [8.135, 10.239, 17.243], [3.974, 2.13, 24.55], [6.122, 9.004, 19.075], [5.746, 3.754, 19.316], [2.193, 7.032, 15.998], [9.227, 3.282, 24.116], [0.472, 0.696, 23.017], [5.728, 4.532, 22.531], [0.476, 2.13, 24.545], [3.933, 6.053, 20.825], [10.365, 7.197, 18.203], [5.729, 0.916, 18.97], [9.221, 8.525, 24.11], [0.379, 7.044, 14.666], [3.968, 9.814, 24.486], [7.472, 7.373, 24.538], [3.993, 0.706, 20.88], [2.422, 6.517, 18.686], [1.987, 9.12, 19.304], [7.595, 6.783, 18.552], [7.472, 5.941, 23.012], [7.718, 10.563, 19.146], [3.87, 8.582, 17.429], [0.533, 6.594, 20.85], [2.346, 7.522, 20.494], [7.473, 1.394, 20.904], [4.014, 9.495, 15.533], [3.969, 7.375, 24.538], [3.972, 4.57, 24.484], [3.758, 4.617, 19.396], [2.272, 1.906, 20.341], [0.468, 9.816, 24.482], [3.971, 5.943, 23.012], [5.822, 7.258, 19.975], [7.383, 6.423, 20.962], [7.476, 2.128, 24.553], [3.973, 0.696, 23.024], [0.474, 4.571, 24.479], [3.961, 6.306, 16.77], [5.726, 9.783, 22.533], [2.223, 7.063, 22.714], [5.727, 3.278, 24.118], [2.225, 1.81, 22.73], [8.925, 1.692, 18.757], [5.722, 7.057, 22.722], [0.04, 8.61, 16.023], [2.22, 9.786, 22.528], [9.224, 4.535, 22.528], [2.225, 3.282, 24.114], [5.725, 1.807, 22.736], [4.212, 9.949, 19.147], [2.194, 10.058, 16.236], [9.223, 1.811, 22.732], [7.474, 0.694, 23.025], [1.7, 3.628, 19.429], [3.19, 4.406, 17.39], [4.182, 8.462, 20.494], [2.221, 8.527, 24.107], [4.738, 7.505, 15.145], [5.571, 2.147, 20.517], [0.471, 5.945, 23.006], [7.477, 4.569, 24.486], [9.216, 9.786, 22.531], [9.143, 6.973, 20.078], [1.579, 8.373, 17.449], [0.473, 7.375, 24.534], [0.556, 5.062, 18.176], [2.916, 1.149, 18.585], [7.345, 4.679, 18.076], [3.046, 9.26, 13.87], [3.572, 5.821, 11.428], [9.879, 6.903, 11.763], [0.226, 5.251, 15.817], [5.1, 6.108, 18.44], [9.547, 4.727, 11.615], [3.432, 7.176, 13.183], [6.388, 0.218, 14.53], [9.256, 3.523, 14.545], [0.857, 10.267, 14.362], [8.56, 8.168, 17.119], [6.984, 2.227, 16.352], [9.109, 1.652, 16.469], [5.272, 5.013, 15.76], [9.351, 2.77, 20.584], [3.196, 3.729, 14.661], [5.286, 5.136, 13.264], [6.83, 6.527, 14.375], [1.514, 5.929, 13.415], [0.425, 8.422, 13.202], [5.577, 2.739, 14.24], [9.239, 3.818, 17.148], [0.975, 3.704, 13.974], [5.837, 5.644, 11.026], [9.238, 4.84, 19.52], [2.751, 2.223, 16.663], [3.813, 3.182, 20.795]]}, "run_times": ["melt and quench of 2 cells with the learned potential PET-MAD, 64 runs (174 atoms): 2,222 to 5,512 s each on 4 vCPUs (AMD EPYC, Intel Xeon).", "r²SCAN relaxation, 128 runs (174 atoms): 111 to 937 s each on 16 vCPUs (AMD EPYC, Intel Xeon).", "HSE06 single point, 4 runs (174 atoms): 446 to 554 s each on 16 vCPUs (AMD EPYC)."]}